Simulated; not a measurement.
{"formula": "Mg5In4Bi", "space_group": "P4/mmm", "property": "optical response and colour of a metal", "method": {"name": "r²SCAN", "program": "dft", "known_error": "In our tests on 21 metals, its reflectance near 633 nm missed the measured one by 4 percentage points in the median, but by 19 to 28 in copper, TiN and AuAl₂, and in an earlier test by 38 in VN."}, "notes": ["The spectrum is that of independent particles, without local fields or spin–orbit coupling. The free electrons' damping isn't calculated, but taken as 0.1 eV. The transitions between bands are smeared by 0.1 eV, and their lifetimes, which would smooth peaks and dips, are left out.", "A reflectance is a flat surface's at normal incidence, and the colour is that of its mirror reflection in daylight. They and ε are means over polarisations. The film is free-standing and has that mean ε, and the sunlight is AM1.5G. The sphere is far smaller than the wavelength, and a value for a range is a mean over photon energy. The dip is the lowest clear local minimum from 390 to 750 nm, and its place is only rough.", "The lowest plasmon is taken as the first energy at which ε₁ rises through zero with an ε₂ under 2, or under 5 if that zero is sharp. The strongest peak of energy loss can lie far higher. Over 8 eV ε₁ often grazes zero, so the plasmon can be many eV wide, and another zero could have counted. Its energy hasn't been tested against measurement."], "caution": "The crystal's structure or ground state is in some doubt; see the notes after the results.", "structure": {"cell": {"a": 3.806, "c": 16.402}, "sites": [["Mg", "1a", 0, 0, 0], ["Mg", "2g", 0, 0, 0.1954], ["Mg", "2g", 0, 0, 0.393], ["In", "2h", 0.5, 0.5, 0.0972], ["In", "2h", 0.5, 0.5, 0.2931], ["Bi", "1d", 0.5, 0.5, 0.5]], "relaxed_in": "r²SCAN", "starting_structure": "a calculated one from the Alexandria database"}, "values": {"unscreened_plasma_energy_of_free_electrons_eV": 8.4, "least_unscreened_plasma_energy_over_polarisations_eV": 7.08, "polarisation_of_plasmon_and_onset": "across c", "lowest_plasmon_eV": 11.7, "interband_onset_eV": null, "reflectance_percent": {"450 nm": 75, "550 nm": 79, "633 nm": 78, "650 nm": 78}, "permittivity_at_633_nm": {"ε1": -21, "ε2": 16}, "dip_in_reflectance": {"wavelength_nm": 480, "reflectance_percent": 74}, "interband_ε2": {"0.5 eV": 158, "0.75 eV": 45, "1 eV": 18, "1.25 eV": 11, "1.5 eV": 8.3, "2 eV": 15, "3 eV": 9.0, "5 eV": 1.5}, "plasmonic_quality_−ε1/ε2_at_633_nm": 1.3, "colour_CIELAB": {"L*": 91, "a*": 0, "b*": 2, "C*": 2}, "sunlight_absorbed_by_an_opaque_piece_percent": 14, "daylight_through_a_10_nm_film_percent": 20, "width_of_hyperbolic_range_eV": 0.0, "absorption_of_a_small_sphere_in_water_um2_per_um3": {"400 to 700 nm": 10, "700 to 1350 nm": 1.3}, "mean_interband_ε2_from_800_to_2500_nm": 35}, "ground_state": {"method": "r²SCAN", "program": "dft", "energy_above_hull_meV_per_atom": 90, "magnetic_order": "none"}, "notes_on_the_results": {"notes": ["The free electrons' plasma energy is 8.40 eV (9.0 across c and 7.1 along c). The plasmon is given for light polarised across c, where the crystal conducts best. With the transitions between bands, the lowest plasmon lies at 11.70 eV, where that polarisation's ε₁ rises through zero and ε₂, with the free electrons' part, is 0.16.", "Up to 8 eV, the mean ε₂ of the transitions between bands has a local peak of 15 at 2.2 eV. For light polarised across c, the ε₂ of the transitions between bands is already over 1 at 0.3 eV, the lowest energy that is looked at, so no onset is given. A clear window, in which it stays under 1 just above the plasmon, is looked for only where the plasmon lies under 5 eV.", "At 633 nm, by axis, ε is −25 + 16i across c and −13 + 17i along c. Depending on the polarisation, it reflects 82% across c and 69% along c, a contrast of 13 points.", "The absorption of a small sphere of it in water has no strong, clear peak between 0.5 and 5 eV, but rises to 114 μm² per μm³ by 5 eV. The sphere's plasmon needs ε₁ near −3.5 and a small ε₂.", "The remaining notes are on the crystal's structure and ground state.", "Started from a learned potential's guess instead, DFT relaxes the crystal into another form, with space group P4/mmm and 23.58 Å³ per atom, which is 22 meV per atom lower, and which the energy above the hull doesn't count."]}, "run_times": {"this_property": ["r²SCAN single point with independent-particle optics (10 atoms, 256 k-points, 128-point k-mesh for the optics, 132 bands, k·p interpolation between the k-points): 2.0 min on 4 vCPUs (AMD EPYC)."]}}